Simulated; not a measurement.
{"formula": "Rb2Li2PbO4", "space_group": "C2/m", "property": "orbital make-up of the electronic states", "method": {"name": "r²SCAN, with Löwdin's projections of the states", "program": "our DFT code", "known_error": "In our tests on 61 crystals, our DFT code and VASP agreed within 0.05 eV on a centre and 1 point on a share nine times in ten, but another choice of orbitals often changes a share by 10 to 60% of itself, and typically moves a centre by 0.1 eV, or by 0.3 for an early metal's d and 0.7 for a metal's p."}, "notes": ["Our DFT code projects the states on free atoms' orbitals, made orthogonal by Löwdin's method, and our own script averages over energy, so counts and shares are approximate.", "A shell's centre is the mean energy of the middle 80% of its filled states, over all its element's atoms, and its marks are the means around their 10% and 90% points. Its count includes its share of the bonds, so a formally empty shell has one too.", "What a shell has below the lowest energy that is counted, as in the 2s bands of N, O and F, is left out, so its count can be short.", "Energies are from the valence-band top, and states are counted down to −12 eV, or −17 for Rb 4p and Pb 6s. A shell may have gaps between its marks, so its centre is a mean and needn't be a level. Weight in a distant band can pull a mark far out, and the centre too.", "The shares of the highest filled and the lowest empty state are means over any states that are degenerate with them. Those within 0.3 eV can differ, since a flatter band nearby can outweigh that state.", "The rest of the states lies in shells that aren't named, such as most elements' outer s, or in no orbital, as between the atoms. At the lowest empty state it is so large that the named shells are a poor description. Most metals' empty p shells aren't projected on, so their neighbours' counts and shares take in part of that weight.", "These states are calculated without spin–orbit coupling, which would split Pb 6p and Rb 4p.", "The remaining notes are on the crystal's structure and ground state.", "The gap in r²SCAN is typically 20 to 30% too narrow, by our tests."], "values": {"filled_shells": {"Rb 4p": {"electrons_per_atom": 5.9, "centre_eV": -9.92, "lower_mark_eV": -10.6, "upper_mark_eV": -9.4}, "Pb 6s": {"electrons_per_atom": 1.0, "centre_eV": -6.3, "lower_mark_eV": -6.8, "upper_mark_eV": -5.9}, "Pb 6p": {"electrons_per_atom": 1.0, "centre_eV": -2.6, "lower_mark_eV": -3.3, "upper_mark_eV": -1.8}, "O 2p": {"electrons_per_atom": 5.2, "centre_eV": -1.11, "lower_mark_eV": -3.2, "upper_mark_eV": -0.2}}, "shares_within_0.3_eV_of_the_valence_band_top_percent": {"O 2p": 96, "the rest": 4}, "shares_within_0.3_eV_of_the_conduction_band_bottom_percent": {"O 2p": 44, "Pb 6s": 20, "the rest": 35}, "shares_of_the_highest_filled_state_percent": {"O 2p": 97, "the rest": 3}, "shares_of_the_lowest_empty_state_percent": {"O 2p": 40, "Pb 6s": 18, "the rest": 41}}, "structure": {"cell": {"a": 12.331, "b": 3.43, "c": 6.505, "beta": 109.21}, "sites": [["Rb", "4i", 0.1401, 0, 0.5613], ["Li", "4i", 0.3185, 0, 0.0113], ["Pb", "2a", 0, 0, 0], ["O", "4i", 0.1871, 0, 0.1289], ["O", "4i", 0.4796, 0, 0.2124]], "relaxed_in": "r²SCAN", "starting_structure": "a calculated one from the Alexandria database"}, "ground_state": {"method": "r²SCAN", "program": "our DFT code", "energy_above_hull_meV_per_atom": 0, "magnetic_order": "none"}, "notes_on_the_results": {"notes": ["The highest energy at which Rb 4p holds most of the states is −9.19 eV, and the next band begins 2.45 eV above that."]}, "run_times": {"this_property": ["Our DFT code, r²SCAN single point with density of states (9 atoms, 256 k-points, 2,601-point k-mesh for the density of states): 26 s on 16 vCPUs (Intel Xeon)."]}}